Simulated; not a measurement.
{"formula": "PrSF", "space_group": "P4/nmm", "property": "band gap", "method": {"name": "HSE06, without phonons or spin–orbit coupling", "program": "our DFT code", "known_error": "In our tests on six semiconductors with 4f electrons in the core, HSE06's gap was narrower than the measured one, mostly an edge of absorption, by 0.35 eV on average and by up to 0.6."}, "notes": ["Real 4f levels can lie within the gap, and absorb light below it.", "The remaining notes are on the crystal's structure and ground state.", "Pr is calculated as trivalent, with its 4f electrons held in the core, so their moment and levels are left out. Its PAW file is pslibrary's, regenerated with an added f projector that was set by agreement with VASP."], "structure": {"origin_choice": 2, "cell": {"a": 3.988, "c": 6.969}, "sites": [["Pr", "2c", 0.25, 0.25, 0.2285], ["S", "2c", 0.25, 0.25, 0.6495], ["F", "2a", 0.75, 0.25, 0]], "relaxed_in": "r²SCAN", "starting_structure": "a measured one from the Crystallography Open Database"}, "values": {"band_gap_eV": 2.17, "gap_type": "direct", "valence_top_at": "Γ", "conduction_bottom_at": "Γ", "least_direct_gap_eV": 2.17}, "measured": ["Measured: optical gap 2.6 eV (tetragonal, PbFCl type, diffuse reflectance)."], "ground_state": {"method": "r²SCAN", "program": "our DFT code", "energy_above_hull_meV_per_atom": 0, "band_gap_eV": 1.68, "magnetic_order_without_4f_moments": "none"}, "run_times": {"this_property": ["Our DFT code, HSE06 single point with band energies (6 atoms, 108 k-points, bands at 2 k-points): 26 s on 16 vCPUs (AMD EPYC)."]}}